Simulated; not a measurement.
{"formula": "ZrMnAl5", "space_group": "P4/mmm", "property": "magnetocrystalline anisotropy and orbital moments", "method": {"name": "r²SCAN with spin–orbit coupling, in the projected form, by second variation, summed by tetrahedra", "program": "dft", "known_error": "On 20 ferromagnetic metals in our tests, given their measured structures and orders, it had the measured easy direction for 16 and the anisotropy constant within a factor of two for 10, but another order can reverse its sign. r²SCAN has no unique form for spins that can tilt. On 60 random magnets with small cells, in the DFT code but with smearing, older PAW data and coarser k-meshes, the spin–orbit part in its multicollinear form, which we trust less, differed from the projected form's by a median of 21%, and had the other sign for 6. In the projected form, second variation came within 10% of self-consistent runs for 56 of the 58 of those that had both."}, "notes": ["In the calculated order, spins are opposed in all of the Mn–Mn pairs at 4.17 Å and in none at 5.90 Å. The real crystal's pattern can be another.", "The anisotropy is for 0 K, and includes the dipolar energy. We haven't tested the orbital moments against measurements.", "The remaining notes are on the crystal's structure and ground state.", "r²SCAN can give a metal moments that are too large, or that the real one lacks, and can choose the wrong order."], "caution": "The crystal's structure or ground state is in some doubt; see the notes after the results.", "values": {"anisotropy_constant_MJ_per_m3": -0.17, "anisotropy_energy_meV_per_magnetic_atom": -0.12, "easy_plane_at_right_angles_to": "c", "direction_is_clear_of_the_k_point_error": true, "orbital_moments_μB": {"spins along c": {"Mn": 0.023}, "spins along a": {"Mn": 0.024}}}, "structure": {"cell": {"a": 4.174, "c": 6.737}, "sites": [["Zr", "1a", 0, 0, 0], ["Mn", "1b", 0, 0, 0.5], ["Al", "1c", 0.5, 0.5, 0], ["Al", "4i", 0, 0.5, 0.3038]], "relaxed_in": "r²SCAN", "starting_structure": "a calculated one from the Open Quantum Materials Database"}, "ground_state": {"method": "r²SCAN", "program": "dft", "energy_above_hull_meV_per_atom": 66, "magnetic_order": "antiferromagnetic"}, "notes_on_the_results": {"notes": ["Spin–orbit coupling is added to the collinear state by second variation. In r²SCAN the spin moments within atomic spheres are Mn ±2.27 μB.", "The spins lie in the plane at right angles to c. Along c they cost 0.123 meV per magnetic atom more, so K = −0.168 MJ/m³, to within about 0.004 from the k-points and how they are summed.", "In meV per magnetic atom, the energy along a less that along c is made of −0.130 from spin–orbit coupling in second variation with smearing, −0.001 from removing the smearing and +0.008 from the dipolar fields between the atoms (without a sample's shape). Half the change in each element's spin–orbit energy is Zr −0.103, Mn −0.020, Al −0.008. That splits what two elements cause together equally between them, and would add up to the first part if second order were exact.", "Orbital moments are means over a site's atoms, projected on orthogonalised (Löwdin) atomic orbitals, in second variation, and positive where parallel to the atom's spin.", "The dipolar part is summed over the spin density of the run without spin–orbit coupling. It leaves out each atom's field on itself, taking an atom to be all the points that lie nearest to it. With touching spheres as the atoms, it would be +0.011 meV per magnetic atom, in place of +0.008.", "In its projected form, r²SCAN sees the spin density only along the direction that is being tested, so a tilt of the spins away from that direction has no exchange field.", "The finest k-mesh has 1,944 points. The directions' energies are summed on it by tetrahedra, which have no smearing but converge more slowly with the k-mesh. The density, the spin and orbital moments and the elements' shares have a Gaussian smearing of 0.1 eV. The PAW data and the cutoff, of 528 eV, are the defaults of the DFT code.", "The remaining notes are on the crystal's structure and ground state.", "Against the structure on which the magnetic orders were first compared, the lowest one's relaxation strains the crystal by up to 1.9%."]}, "run_times": {"this_property": ["r²SCAN single point (14 atoms, 243 k-points, spin-polarised): 22 s on 4 vCPUs (Intel Xeon).", "NumPy and SciPy, dipolar sum over the spin density: 15 s on 4 vCPUs (Intel Xeon).", "r²SCAN single point with force-theorem magnetic anisotropy, continued from the converged state (14 atoms, 243 k-points, 1,944-point k-mesh for the non-self-consistent bands, spin-polarised): 2.9 min on 4 vCPUs (Intel Xeon).", "Together these used 14 vCPU-minutes."]}}